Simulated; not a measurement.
{"formula": "RbSrF3", "space_group": "P4/mbm", "property": "effective masses", "method": {"name": "r²SCAN without spin–orbit coupling or phonons, as the bare bands' conductivity masses, averaged over each edge's carriers at 300 K", "program": "The DFT code and BoltzTraP2 26.3.1", "known_error": "We have no test on bands as narrow as its holes', whose masses depend strongly on the functional, and whose real carriers often hop as small polarons, while in our tests the electrons' masses of 12 semiconductors were 8% off HSE06's."}, "notes": ["A carrier's mass is the harmonic mean over directions.", "The distance to the next band is the least at one k-point, among the states within 0.1 eV of the edge.", "Values are capped at 50 mₑ. A heavier mass is only rough, and the interpolation's noise can make it far too light.", "The remaining notes are on the crystal's structure and ground state.", "The gap of a halide in r²SCAN is typically 25 to 35% too narrow, by our tests."], "values": {"electron_mass_mₑ": 0.53, "electron_masses_by_direction_mₑ": {"in the ab plane": 0.51, "along c": 0.57}, "electron_density_of_states_mass_mₑ": 0.52, "effective_density_of_conduction_states_at_300_K_per_cm3": 9.5e+18, "conduction_bottom_at": "Γ", "distance_to_the_next_conduction_band_eV": 2.13, "hole_mass_mₑ": 10, "hole_masses_by_direction_mₑ": {"in the ab plane": 7.2, "along c": "over 50"}, "hole_density_of_states_mass_mₑ": 32, "effective_density_of_valence_states_at_300_K_per_cm3": 4.5e+21, "valence_top_at": "Γ", "distance_to_the_next_valence_band_eV": 0.0}, "structure": {"cell": {"a": 6.504, "c": 4.773}, "sites": [["Rb", "2c", 0, 0.5, 0.5], ["Sr", "2a", 0, 0, 0], ["F", "2b", 0, 0, 0.5], ["F", "4g", 0.1785, 0.6785, 0]], "relaxed_in": "r²SCAN", "starting_structure": "a calculated one from the Alexandria database"}, "ground_state": {"method": "r²SCAN", "program": "dft", "energy_above_hull_meV_per_atom": 51, "magnetic_order": "none"}, "notes_on_the_results": {"notes": ["Holes, whose edge lies at Γ: 7.17 mₑ in the ab plane and 56 along c, with a harmonic mean of 10.1. Their density-of-states mass, with all bands and valleys, is 31.6 mₑ. Two bands meet at the edge, to within 5 meV.", "The remaining notes are on the crystal's structure and ground state.", "Another structure of this formula, one from OQMD in space group Pnma, lies 9 meV per atom below the crystal."]}, "run_times": {"this_property": ["r²SCAN single point with band energies, 3 runs (10 atoms, 48 k-points): from 5 s (bands at 1 k-point) to 18 s (bands at 91 k-points) on 4 vCPUs, summing to 32 s.", "r²SCAN single point with band energies, 4 runs (10 atoms, 48 k-points): from 6 s to 16 s (both of those: bands at 320 k-points) on 16 vCPUs (Intel Xeon), summing to 39 s.", "BoltzTraP2, band interpolation and Boltzmann transport (10 atoms, 14 bands, 549 irreducible k-points): 16 s on 4 vCPUs (AMD EPYC).", "Together these used 14 vCPU-minutes."]}}